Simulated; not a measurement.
{"formula": "Ag2As2Se5", "space_group": "C2/m", "property": "orbital make-up of the electronic states", "method": {"name": "r²SCAN+rVV10, with Löwdin's projections of the states", "program": "our DFT code", "known_error": "In our tests on 61 crystals, our DFT code and VASP agreed within 0.05 eV on a centre and 1 point on a share nine times in ten, but another choice of orbitals often changes a share by 10 to 60% of itself, and typically moves a centre by 0.1 eV, or by 0.3 for an early metal's d and 0.7 for a metal's p."}, "notes": ["Our DFT code projects the states on free atoms' orbitals, made orthogonal by Löwdin's method, and our own script averages over energy, so counts and shares are approximate.", "A shell's centre is the mean energy of the middle 80% of its filled states, over all its element's atoms, and its marks are the means around their 10% and 90% points. Its count includes its share of the bonds, so a formally empty shell has one too.", "Energies are from the Fermi level, and states are counted down to −12 eV, or −17 for As 4s, As 4p and Se 4p. A shell may have gaps between its marks, so its centre is a mean and needn't be a level. Weight in a distant band can pull a mark far out, and the centre too.", "Densities of states are of both spins, and are converged to about 5%, except beside narrow peaks and in dips. Those at the Fermi level are averaged over about 0.1 eV, so beside a steep edge they take in its tail.", "The rest of the states lies in shells that aren't named, such as most elements' outer s, or in no orbital, as between the atoms. Most metals' empty p shells aren't projected on, so their neighbours' counts and shares take in part of that weight.", "These states are calculated without spin–orbit coupling, which would split Se 4p."], "values": {"filled_shells": {"Ag 4d": {"electrons_per_atom": 9.7, "centre_eV": -4.34, "lower_mark_eV": -5.4, "upper_mark_eV": -2.7}, "As 4s": {"electrons_per_atom": 1.8, "centre_eV": -10.95, "lower_mark_eV": -15.3, "upper_mark_eV": -4.2}, "As 4p": {"electrons_per_atom": 2.9, "centre_eV": null, "lower_mark_eV": null, "upper_mark_eV": -1.9}, "Se 4p": {"electrons_per_atom": 4.4, "centre_eV": -3.01, "lower_mark_eV": -6.0, "upper_mark_eV": -0.7}}, "states_at_the_fermi_level_per_eV_per_atom": 0.36, "mean_states_per_eV_per_atom_in_ranges_from_the_fermi_level": {"−1.5 to 0 eV": 0.58, "−0.3 to 0 eV": 0.33, "0 to 0.3 eV": 0.25, "0 to 1.5 eV": 0.24}, "shares_at_the_fermi_level_percent": {"Se 4p": 79, "Ag 4d": 14, "As 4p": 3, "the rest": 4}, "states_at_the_fermi_level_per_eV_per_atom_of_its_element": {"Ag 4d": 0.22, "As 4s": 0.006, "As 4p": 0.045, "Se 4p": 0.51}}, "structure": {"cell": {"a": 19.225, "b": 3.589, "c": 6.806, "beta": 102.89}, "sites": [["Ag", "4i", 0.4047, 0, 0.0417], ["As", "4i", 0.1025, 0, 0.5066], ["Se", "2a", 0, 0, 0], ["Se", "4i", 0.1745, 0, 0.8437], ["Se", "4i", 0.3319, 0, 0.6194]], "relaxed_in": "r²SCAN+rVV10", "starting_structure": "a calculated one from the Alexandria database"}, "ground_state": {"method": "r²SCAN+rVV10", "program": "our DFT code", "energy_above_hull_meV_per_atom": 96, "magnetic_order": "none"}, "notes_on_the_results": {"notes": ["Part of As 4p lies far down, among the s bands, which pull its lower mark down to −10.8 eV, and can pull its centre too, which comes out at −4.38 eV, so neither is given as a value.", "Within 1.5 eV of the Fermi level the density of states, per eV and atom and averaged over about 0.1 eV, is highest (0.84) at −0.85 eV. It stays above half of that from −2.78 to −0.43 eV, which reaches beyond those 1.5 eV. Within 1.5 eV of the Fermi level it is lowest (0.12) at +1.05 eV."]}, "run_times": {"this_property": ["Our DFT code, r²SCAN+rVV10 single point with density of states (9 atoms, 600 k-points, 3,610-point k-mesh for the density of states): 81 s on 16 vCPUs (AMD EPYC)."]}}